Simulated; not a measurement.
{"formula": "RbTl3Pu2Se6", "space_group": "C2/m", "property": "magnetic ground state among collinear orders", "method": {"name": "r²SCAN+rVV10", "program": "dft", "known_error": "On compounds of Ce, Yb and the actinides in our tests, it told rightly whether a magnet has a net moment or is an antiferromagnet in 29 of 41, and gave moments to 30 of 43 that have no magnetic order."}, "notes": ["The moments are spins alone, and a site's is that within a sphere whose radius is about 0.4 of its atom's shortest bond.", "A label such as Se1 counts that element's sites, in the structure's order.", "The values with spin–orbit coupling rest on a further run, with no atom moved and the spins started along c. All the others leave it out. A small change in an actinide's spin doesn't show that the coupling matters little.", "A partly filled 5f shell has several states in r²SCAN, and a calculation can end in one that is up to 0.1 eV per atom above the lowest, with another gap and another ranking of the magnetic orders.", "The moments on plutonium are the spins alone, without the orbital moment, which opposes the spin and is usually as large or larger. The real moments on plutonium, and their order, may be quite different, or they may vanish. With five 5f electrons plutonium's real moment is about 1 μB at most, and with six it is zero, so a larger spin here doesn't mean a larger real moment.", "The fillings of the 5f orbitals in these states weren't compared, so some of the difference between them may not be a coupling of the spins.", "r²SCAN puts the filled 5f levels of plutonium too high and the empty ones too low, which can close a gap.", "r²SCAN+rVV10 can give a metal moments that are too large, or that the real one lacks, and can choose the wrong order."], "caution": "Some of these results are doubtful; see the notes after them.", "structure": {"cell": {"a": 19.31, "b": 4.261, "c": 9.022, "beta": 100.02}, "sites": [["Rb", "2a", 0, 0, 0], ["Tl", "2c", 0, 0, 0.5], ["Tl", "4i", 0.339, 0, 0.158], ["Pu", "4i", 0.3257, 0, 0.6554], ["Se", "4i", 0.1738, 0, 0.5672], ["Se", "4i", 0.1791, 0, 0.1345], ["Se", "4i", 0.4728, 0, 0.7048]], "relaxed_in": "r²SCAN+rVV10", "starting_structure": "a calculated one from the Alexandria database"}, "values": {"magnetic_order": "antiferromagnetic", "kind_of_order_is_decided_in_this_method": true, "net_moment_μB_per_formula_unit": 0.0, "site_moments_μB": {"Pu": [4.55, -4.55], "Se1": [0.1, -0.1], "Se2": [0.08, -0.08], "Se3": [0.1, -0.1]}, "with_spin_orbit": {"sizes_of_spin_moments_μB": {"Pu": 4.31}, "net_spin_moment_μB_per_formula_unit": 0.17}, "without_it_on_the_same_k_points": {"sizes_of_spin_moments_μB": {"Pu": 4.55}, "net_spin_moment_μB_per_formula_unit": 0.0}, "list_of_orders": [{"order": "the ground state's order (spins opposed in none of the Pu–Pu pairs at 4.26 Å, all at 7.62 Å and all at 7.73 Å)", "energy_meV_per_magnetic_atom": -25}, {"order": "spins opposed in 3/4 of the Pu–Pu pairs at 4.26 Å, half at 7.62 Å and all at 7.73 Å", "energy_meV_per_magnetic_atom": -5.8}, {"order": "spins opposed in none of the Pu–Pu pairs at 4.26 Å, all at 7.62 Å and none at 7.73 Å", "energy_meV_per_magnetic_atom": -1.2}, {"order": "parallel spins", "energy_meV_per_magnetic_atom": 0}]}, "ground_state": {"method": "r²SCAN+rVV10", "program": "dft", "energy_above_hull_meV_per_atom": 53}, "notes_on_the_results": {"notes": ["By their coarse meshes of k-points, the list's energies can be several meV off.", "Spins are parallel out to 7.38 Å, and opposed in all of the Pu–Pu pairs at 7.62 Å and in all at 7.73 Å.", "This is the lowest state found from 17 collinear starts. The list's distances and energies, per Pu, are from rougher runs with fewer k-points, on one structure close to the final one. With the two compared states relaxed and with the full k-points, this state lies 26 meV per Pu below parallel spins. The list leaves out further states, from +6.9 up.", "Spin–orbit coupling takes the ground state's density of states at the Fermi level from 0.28 to 0.62 per eV per atom. So large a change may come from a sharp peak, and is then unreliable."]}}